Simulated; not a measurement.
{"formula": "Nb4MoRh", "space_group": "P2/m", "property": "optical response and colour of a metal", "method": {"name": "r²SCAN", "program": "dft", "known_error": "In our tests on 21 metals, its reflectance near 633 nm missed the measured one by 4 percentage points in the median, but by 19 to 28 in copper, TiN and AuAl₂, and in an earlier test by 38 in VN."}, "notes": ["The spectrum is that of independent particles, without local fields or spin–orbit coupling. The free electrons' damping isn't calculated, but taken as 0.1 eV. The transitions between bands are smeared by 0.1 eV, and their lifetimes, which would smooth peaks and dips, are left out.", "A reflectance is a flat surface's at normal incidence, and the colour is that of its mirror reflection in daylight. They and ε are means over polarisations. The film is free-standing and has that mean ε, and the sunlight is AM1.5G. The sphere is far smaller than the wavelength, and a value for a range is a mean over photon energy.", "The lowest plasmon is taken as the first energy at which ε₁ rises through zero with an ε₂ under 2, or under 5 if that zero is sharp. The strongest peak of energy loss can lie far higher. Over 8 eV ε₁ often grazes zero, so the plasmon can be many eV wide, and another zero could have counted. Its energy hasn't been tested against measurement."], "values": {"unscreened_plasma_energy_of_free_electrons_eV": 4.04, "least_unscreened_plasma_energy_over_polarisations_eV": 3.71, "polarisation_of_plasmon_and_onset": "in the direction in which the crystal conducts best", "lowest_plasmon_eV": 11.39, "interband_onset_eV": null, "reflectance_percent": {"450 nm": 58, "550 nm": 65, "633 nm": 69, "650 nm": 70}, "permittivity_at_633_nm": {"ε1": -13, "ε2": 34}, "interband_ε2": {"0.5 eV": 127, "0.75 eV": 88, "1 eV": 65, "1.25 eV": 53, "1.5 eV": 54, "2 eV": 32, "3 eV": 19, "5 eV": 16}, "plasmonic_quality_−ε1/ε2_at_633_nm": 0.4, "colour_CIELAB": {"L*": 85, "a*": 0, "b*": 6, "C*": 6}, "sunlight_absorbed_by_an_opaque_piece_percent": 32, "daylight_through_a_10_nm_film_percent": 15, "width_of_hyperbolic_range_eV": 0.0, "absorption_of_a_small_sphere_in_water_um2_per_um3": {"400 to 700 nm": 11, "700 to 1350 nm": 2.7}, "mean_interband_ε2_from_800_to_2500_nm": 73}, "structure": {"cell": {"a": 7.217, "b": 3.244, "c": 9.072, "beta": 108.16}, "sites": [["Nb", "1a", 0, 0, 0], ["Nb", "1c", 0, 0, 0.5], ["Nb", "2n", 0.0044, 0.5, 0.2496], ["Nb", "2n", 0.3371, 0.5, 0.5814], ["Nb", "2n", 0.3372, 0.5, 0.0877], ["Mo", "2m", 0.3391, 0, 0.3311], ["Rh", "2m", 0.3338, 0, 0.8359]], "relaxed_in": "r²SCAN", "starting_structure": "a calculated one from the Alexandria database"}, "ground_state": {"method": "r²SCAN", "program": "dft", "energy_above_hull_meV_per_atom": 38, "magnetic_order": "none"}, "notes_on_the_results": {"notes": ["The free electrons' plasma energy is 4.04 eV (4.3 along b, 4.1 at 37° from a and 3.7 at 19° from c). The plasmon is given for light polarised in the direction in which the crystal conducts best. With the transitions between bands, the lowest plasmon lies at 11.39 eV, where that polarisation's ε₁ rises through zero and ε₂, with the free electrons' part, is 1.4.", "For light polarised in the direction in which the crystal conducts best, the ε₂ of the transitions between bands is already over 1 at 0.3 eV, the lowest energy that is looked at, so no onset is given. A clear window, in which it stays under 1 just above the plasmon, is looked for only where the plasmon lies under 5 eV.", "At 633 nm, depending on the polarisation, the reflectance runs from 67 to 71%, a contrast of 4 points.", "The absorption of a small sphere of it in water has no strong, clear peak between 0.5 and 5 eV, but rises to 31 μm² per μm³ by 5 eV. The sphere's plasmon needs ε₁ near −3.5 and a small ε₂.", "From 3.88 eV to 4.08 eV, ε₁ is negative for one polarisation and positive for another. But to count as hyperbolic it has to be larger in size than ε₂ in both, and no such range is 0.05 eV wide. Within that stretch it comes nearest at 4.00 eV, where ε is −2.5 + 19i along b and 0.51 + 19i at 6° from c."]}, "run_times": {"this_property": ["r²SCAN single point with independent-particle optics (12 atoms, 280 k-points, 140-point k-mesh for the optics, 206 bands, k·p interpolation between the k-points): 81 s on 16 vCPUs (AMD EPYC)."]}}